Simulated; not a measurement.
{"formula": "Ti2IBr2Cl", "space_group": "Pmn2_1", "property": "effective masses", "method": {"name": "r²SCAN+U+rVV10 without spin–orbit coupling or phonons, as the bare bands' conductivity masses, averaged over each edge's carriers at 300 K", "program": "The DFT code and BoltzTraP2 26.3.1"}, "notes": ["The layers lie in the ab plane.", "A carrier's mass is the harmonic mean over directions.", "The distance to the next band is the least at one k-point, among the states within 0.1 eV of the edge.", "Spin–orbit coupling on its heavy atoms can change the masses markedly.", "The moments are held in their order, which a real crystal may have lost at 300 K. Another order, even of nearly the same energy, can halve or double a heavy mass.", "Values are capped at 50 mₑ. A heavier mass is only rough, and the interpolation's noise can make it far too light.", "These masses can depend strongly on the U, and with the same U two codes differed by a quarter in one of our tests. Real carriers in such a crystal may hop as small polarons, which are left out.", "Coordinates of k are in the reciprocal axes of the conventional cell.", "The remaining notes are on the crystal's structure and ground state.", "In our tests on five chlorides and bromides, the gap in r²SCAN with a U was up to 1.5 eV too narrow.", "r²SCAN+U+rVV10 can choose the wrong magnetic order, or give one to a crystal that really has none."], "caution": "Some of these results are doubtful; see the notes after them.", "structure": {"cell": {"a": 3.944, "b": 6.734, "c": 13.041}, "sites": [["Ti", "2a", 0, -0.09, -0.0041], ["Ti", "2a", 0, 0.5778, 0.5], ["I", "2a", 0, 0.9224, 0.6335], ["Br", "2a", 0, 0.2496, 0.3796], ["Br", "2a", 0, 0.253, 0.8843], ["Cl", "2a", 0, 0.5824, 0.0982]], "relaxed_in": "r²SCAN+U+rVV10 (U = 1.4 eV on Ti)", "starting_structure": "a calculated one from the Open Quantum Materials Database"}, "values": {"electron_mass_mₑ": 5.4, "electron_masses_by_direction_mₑ": {"along b": 3.1, "along a": 4.5, "along c": "over 50"}, "electron_mass_within_layers_mₑ": 3.6, "electron_density_of_states_mass_mₑ": 4.5, "effective_density_of_conduction_states_at_300_K_per_cm3": 2.4e+20, "conduction_bottom_at": "Γ", "distance_to_the_next_conduction_band_of_its_spin_eV": 0.04, "hole_mass_mₑ": 9.2, "hole_masses_by_direction_mₑ": {"along a": 5.1, "along b": 7.7, "along c": "over 50"}, "hole_mass_within_layers_mₑ": 6.1, "hole_density_of_states_mass_mₑ": 12, "effective_density_of_valence_states_at_300_K_per_cm3": 1e+21, "valence_top_at": "zone-boundary point k = (0.5, 0, 0.5)", "distance_to_the_next_valence_band_of_its_spin_eV": 0.0}, "ground_state": {"method": "r²SCAN+U+rVV10", "program": "dft", "energy_above_hull_meV_per_atom": 16, "magnetic_order": "antiferromagnetic"}, "notes_on_the_results": {"notes": ["Electrons, whose edge lies at Γ: 3.07 mₑ along b, 4.49 along a and 260 along c, with a harmonic mean of 5.43. Within the layers the mass runs from 3.07 mₑ along b to 4.49 along a, with a harmonic mean of 3.64. Their density-of-states mass, with all bands and valleys, is 4.49 mₑ. At the edge's own wavevector, the next band of its spin lies 0.08 eV higher. Among the states within 0.1 eV of the edge, that vertical distance falls to about 0.04 eV.", "Holes, whose edge lies at the zone-boundary point k = (0.5, 0, 0.5): 5.07 mₑ along a, 7.73 along b and 900 along c, with a harmonic mean of 9.16. Within the layers the mass runs from 5.07 mₑ along a to 7.73 along b, with a harmonic mean of 6.12. Their density-of-states mass, with all bands and valleys, is 12.0 mₑ. At the edge's own wavevector, the next band of its spin lies 0.02 eV lower. Among the states within 0.1 eV of the edge, that vertical distance falls to zero.", "The remaining notes are on the crystal's structure and ground state.", "The crystal's relaxation moved far from the starting structure."], "on_the_method": {"known_error": "We have no test on magnets or on bands as narrow as its electrons' and holes', whose masses depend strongly on the functional and the U, and whose real carriers often hop as small polarons."}}, "run_times": {"this_property": ["r²SCAN+U+rVV10 single point with band energies, 5 runs (12 atoms, 112 k-points, spin-polarised): from 36 s (bands at 41 k-points) to 2.7 min (bands at 320 k-points) on 16 vCPUs (Intel Xeon), summing to 7.2 min.", "BoltzTraP2, band interpolation and Boltzmann transport (12 atoms, 12 bands, 341 irreducible k-points): 10 s on 4 vCPUs (AMD EPYC).", "Together these used 1.9 vCPU-hours."]}}